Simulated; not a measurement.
{"material": "amorphous HfMgO₃ on 4H-SiC", "family": "amorphous insulators on GaN and silicon carbide", "design": {"channel": "4H-SiC", "host": "Hf", "guest": "Mg", "share": 0.5, "nitrogen": 0}, "what": "one periodic stack of amorphous HfMgO₃ and 4H-SiC(0001), with two interfaces", "formula": "Hf21Mg21C120H24O75Si120", "method": "Quenched from the melt with the learned potential PET-MAD, and partly relaxed in r²SCAN with the channel's inner planes held. The barriers use this stack's line-up, HSE06 edges for the channel, and dielectric-dependent PBE0 edges for the vibrating glass. The channel is two mirrored halves, whose backs are capped with hydrogen and face each other across a gap.", "check_against_measurements": {"summary": "Barriers for holes were compared with 18 photoemission values from three groups, mostly of simple oxides on GaN. A change of insulator within one group's values was 0.63 eV off, against 1.03 eV for predicting no change, but among the metal oxides alone it was hardly better than predicting no change. Barriers for electrons failed the same check (1.6 eV off, no better than no change), and oxynitrides, the interface's own dipole and the other properties are unchecked.", "properties": {"barrier for holes": {"bar": "missed, with an error in a change of 0.63 eV, where 0.5 was allowed and predicting no change gives 1.03", "least_change_taken_as_resolved": "0.65 eV"}}, "failed": {"barrier for electrons": "an error in a change of 1.63 eV, against a bar of 0.50 and 1.60 for predicting no change"}}, "known_limit": "Against 12 measured cases on GaN and SiC, ten of this method's conduction edges were within about 0.8 eV, as often high as low. MgO's was about 3 eV too low, and that of an oxide of Al and Ti 1.5 eV too high. So a change in the barrier for electrons between insulators was no better than predicting none.", "caveats": ["By our own rule, a cell is partly crystallised if its cations' strongest Bragg peak is over half a perfect crystal's. Glassy ones have 0.15 to 0.4 of it, and some lie between.", "The hybrid's gaps of these glasses can miss those of real films by about 2 eV either way. Silica's is 9.9 eV against a measured 8.9 (Afanas'ev and Stesmans, 2000), and MgO's barriers on GaN are 2.3 eV for holes and 0.1 for electrons, against a measured 1.2 and 2.8 (Supardan and colleagues, 2019)."], "against_photoemission": "This very pair wasn't compared. In the check's Al₂Hf₂O₇ on 4H-SiC, the insulator's conduction edge over the channel's valence edge is 0.24 eV below one group's measured value, and the barrier for holes is 1.01 eV above one group's measured value. In the check's HfO₂ on 4H-SiC, the insulator's conduction edge over the channel's valence edge is 0.23 eV above one group's measured value, and the barrier for holes is 0.57 eV above one group's measured value. This design may miss by another amount.", "quench_ps": 13.8, "partly_crystallised": false, "strongest_bragg_peak_of_the_cations": 0.373, "barriers_ev": {"electrons": 0.212, "holes": 2.817}, "r2scan_gap_at_one_k_point_ev": 2.516, "largest_force_left_ev_angstrom": 0.106, "structure_from_learned_potential": {"lattice_angstrom": [[9.228, 5.328, 0.0], [-9.228, 5.328, 0.0], [0.0, 0.0, 43.507]], "sites_fractional": [["Si", 0.9951, 0.499, 0.6301], ["Si", 0.1632, 0.8308, 0.6307], ["Si", 0.9991, 0.004, 0.6296], ["Si", 0.1621, 0.335, 0.6291], ["Si", 0.3305, 0.6675, 0.6291], ["Si", 0.3304, 0.1682, 0.6289], ["Si", 0.4971, 0.501, 0.6308], ["Si", 0.6616, 0.8319, 0.6303], ["Si", 0.4982, 0.0011, 0.6305], ["Si", 0.6665, 0.3371, 0.6303], ["Si", 0.8323, 0.6681, 0.6307], ["Si", 0.8281, 0.1639, 0.6295], ["C", 0.1621, 0.6648, 0.6157], ["C", 0.3298, 0.9995, 0.6161], ["C", 0.1652, 0.1695, 0.6148], ["C", 0.3311, 0.5005, 0.6154], ["C", 0.4976, 0.8345, 0.6151], ["C", 0.4988, 0.3348, 0.616], ["C", 0.6652, 0.6667, 0.6162], ["C", 0.8296, 0.9981, 0.6156], ["C", 0.6638, 0.1688, 0.6157], ["C", 0.832, 0.5022, 0.6156], ["C", 0.9984, 0.8346, 0.6163], ["C", 0.9953, 0.3335, 0.6154], ["Si", 0.1657, 0.6662, 0.5721], ["Si", 0.3326, 0.9996, 0.5723], ["Si", 0.1664, 0.1672, 0.5717], ["Si", 0.3332, 0.5, 0.5721], ["Si", 0.4998, 0.8337, 0.572], ["Si", 0.5, 0.3337, 0.5722], ["Si", 0.6665, 0.6667, 0.5724], ["Si", 0.8324, 0.9993, 0.5721], ["Si", 0.666, 0.1671, 0.5722], ["Si", 0.8332, 0.5003, 0.5721], ["Si", 0.9996, 0.8334, 0.5724], ["Si", 0.9991, 0.3336, 0.572], ["C", 0.1667, 0.5, 0.5577], ["C", 0.3333, 0.8333, 0.5577], ["C", 0.1667, 1.0, 0.5577], ["C", 0.3333, 0.3333, 0.5577], ["C", 0.5, 0.6667, 0.5577], ["C", 0.5, 0.1667, 0.5577], ["C", 0.6667, 0.5, 0.5577], ["C", 0.8333, 0.8333, 0.5577], ["C", 0.6667, 1.0, 0.5577], ["C", 0.8333, 0.3333, 0.5577], ["C", 0.0, 0.6667, 0.5577], ["C", 0.0, 0.1667, 0.5577], ["Si", 0.1667, 0.5, 0.5141], ["Si", 0.3333, 0.8333, 0.5141], ["Si", 0.1667, 1.0, 0.5141], ["Si", 0.3333, 0.3333, 0.5141], ["Si", 0.5, 0.6667, 0.5141], ["Si", 0.5, 0.1667, 0.5141], ["Si", 0.6667, 0.5, 0.5141], ["Si", 0.8333, 0.8333, 0.5141], ["Si", 0.6667, 1.0, 0.5141], ["Si", 0.8333, 0.3333, 0.5141], ["Si", 0.0, 0.6667, 0.5141], ["Si", 0.0, 0.1667, 0.5141], ["C", 0.1667, 0.6667, 0.4996], ["C", 0.3333, 0.0, 0.4996], ["C", 0.1667, 0.1667, 0.4996], ["C", 0.3333, 0.5, 0.4996], ["C", 0.5, 0.8333, 0.4996], ["C", 0.5, 0.3333, 0.4996], ["C", 0.6667, 0.6667, 0.4996], ["C", 0.8333, 0.0, 0.4996], ["C", 0.6667, 0.1667, 0.4996], ["C", 0.8333, 0.5, 0.4996], ["C", 0.0, 0.8333, 0.4996], ["C", 0.0, 0.3333, 0.4996], ["Si", 0.1667, 0.6667, 0.4562], ["Si", 0.3333, 0.0, 0.4562], ["Si", 0.1667, 0.1667, 0.4562], ["Si", 0.3333, 0.5, 0.4562], ["Si", 0.5, 0.8333, 0.4562], ["Si", 0.5, 0.3333, 0.4562], ["Si", 0.6667, 0.6667, 0.4562], ["Si", 0.8333, 0.0, 0.4562], ["Si", 0.6667, 0.1667, 0.4562], ["Si", 0.8333, 0.5, 0.4562], ["Si", 0.0, 0.8333, 0.4562], ["Si", 0.0, 0.3333, 0.4562], ["C", 1.0, 0.5, 0.4419], ["C", 0.1667, 0.8333, 0.4419], ["C", 0.0, 0.0, 0.4419], ["C", 0.1667, 0.3333, 0.4419], ["C", 0.3333, 0.6667, 0.4419], ["C", 0.3333, 0.1667, 0.4419], ["C", 0.5, 0.5, 0.4419], ["C", 0.6667, 0.8333, 0.4419], ["C", 0.5, 1.0, 0.4419], ["C", 0.6667, 0.3333, 0.4419], ["C", 0.8333, 0.6667, 0.4419], ["C", 0.8333, 0.1667, 0.4419], ["Si", 1.0, 0.5, 0.3984], ["Si", 0.1667, 0.8333, 0.3984], ["Si", 0.0, 0.0, 0.3984], ["Si", 0.1667, 0.3333, 0.3984], ["Si", 0.3333, 0.6667, 0.3984], ["Si", 0.3333, 0.1667, 0.3984], ["Si", 0.5, 0.5, 0.3984], ["Si", 0.6667, 0.8333, 0.3984], ["Si", 0.5, 1.0, 0.3984], ["Si", 0.6667, 0.3333, 0.3984], ["Si", 0.8333, 0.6667, 0.3984], ["Si", 0.8333, 0.1667, 0.3984], ["C", 0.1667, 0.6667, 0.3839], ["C", 0.3333, 0.0, 0.3839], ["C", 0.1667, 0.1667, 0.3839], ["C", 0.3333, 0.5, 0.3839], ["C", 0.5, 0.8333, 0.3839], ["C", 0.5, 0.3333, 0.3839], ["C", 0.6667, 0.6667, 0.3839], ["C", 0.8333, 0.0, 0.3839], ["C", 0.6667, 0.1667, 0.3839], ["C", 0.8333, 0.5, 0.3839], ["C", 0.0, 0.8333, 0.3839], ["C", 0.0, 0.3333, 0.3839], ["H", 0.1667, 0.6667, 0.3593], ["H", 0.3333, 0.0, 0.3593], ["H", 0.1667, 0.1667, 0.3593], ["H", 0.3333, 0.5, 0.3593], ["H", 0.5, 0.8333, 0.3593], ["H", 0.5, 0.3333, 0.3593], ["H", 0.6667, 0.6667, 0.3593], ["H", 0.8333, 0.0, 0.3593], ["H", 0.6667, 0.1667, 0.3593], ["H", 0.8333, 0.5, 0.3593], ["H", 0.0, 0.8333, 0.3593], ["H", 0.0, 0.3333, 0.3593], ["Si", 0.0032, 0.5071, 0.0002], ["Si", 0.1694, 0.8374, 0.9991], ["Si", 0.0058, 0.0086, 0.9987], ["Si", 0.1679, 0.3395, 0.9985], ["Si", 0.3367, 0.6705, 0.9977], ["Si", 0.3348, 0.1716, 0.9993], ["Si", 0.5013, 0.5032, 0.9995], ["Si", 0.6692, 0.8375, 0.9993], ["Si", 0.5015, 0.003, 0.0003], ["Si", 0.6688, 0.3369, 0.0003], ["Si", 0.836, 0.6729, 0.9998], ["Si", 0.8369, 0.173, 0.9994], ["C", 0.1709, 0.672, 0.0137], ["C", 0.3355, 0.0046, 0.014], ["C", 0.1697, 0.1738, 0.0135], ["C", 0.3339, 0.5033, 0.0134], ["C", 0.5017, 0.8366, 0.0137], ["C", 0.501, 0.336, 0.0142], ["C", 0.6678, 0.6702, 0.0144], ["C", 0.8369, 0.0053, 0.0135], ["C", 0.6688, 0.1691, 0.0141], ["C", 0.8354, 0.505, 0.0143], ["C", 0.0035, 0.8395, 0.0135], ["C", 0.0026, 0.3381, 0.0141], ["Si", 0.1677, 0.6678, 0.0574], ["Si", 0.3336, 0.0008, 0.0577], ["Si", 0.1672, 0.1681, 0.0575], ["Si", 0.3331, 0.5005, 0.0573], ["Si", 0.5, 0.8335, 0.0574], ["Si", 0.4999, 0.3336, 0.0577], ["Si", 0.6667, 0.6672, 0.0576], ["Si", 0.834, 0.0008, 0.0573], ["Si", 0.667, 0.1668, 0.0578], ["Si", 0.8337, 0.5011, 0.0578], ["Si", 0.0006, 0.8344, 0.0574], ["Si", 0.0007, 0.334, 0.0577], ["C", 0.1667, 0.5, 0.0722], ["C", 0.3333, 0.8333, 0.0722], ["C", 0.1667, 1.0, 0.0722], ["C", 0.3333, 0.3333, 0.0722], ["C", 0.5, 0.6667, 0.0722], ["C", 0.5, 0.1667, 0.0722], ["C", 0.6667, 0.5, 0.0722], ["C", 0.8333, 0.8333, 0.0722], ["C", 0.6667, 1.0, 0.0722], ["C", 0.8333, 0.3333, 0.0722], ["C", 0.0, 0.6667, 0.0722], ["C", 0.0, 0.1667, 0.0722], ["Si", 0.1667, 0.5, 0.1157], ["Si", 0.3333, 0.8333, 0.1157], ["Si", 0.1667, 1.0, 0.1157], ["Si", 0.3333, 0.3333, 0.1157], ["Si", 0.5, 0.6667, 0.1157], ["Si", 0.5, 0.1667, 0.1157], ["Si", 0.6667, 0.5, 0.1157], ["Si", 0.8333, 0.8333, 0.1157], ["Si", 0.6667, 1.0, 0.1157], ["Si", 0.8333, 0.3333, 0.1157], ["Si", 0.0, 0.6667, 0.1157], ["Si", 0.0, 0.1667, 0.1157], ["C", 0.1667, 0.6667, 0.1302], ["C", 0.3333, 0.0, 0.1302], ["C", 0.1667, 0.1667, 0.1302], ["C", 0.3333, 0.5, 0.1302], ["C", 0.5, 0.8333, 0.1302], ["C", 0.5, 0.3333, 0.1302], ["C", 0.6667, 0.6667, 0.1302], ["C", 0.8333, 0.0, 0.1302], ["C", 0.6667, 0.1667, 0.1302], ["C", 0.8333, 0.5, 0.1302], ["C", 0.0, 0.8333, 0.1302], ["C", 0.0, 0.3333, 0.1302], ["Si", 0.1667, 0.6667, 0.1736], ["Si", 0.3333, 0.0, 0.1736], ["Si", 0.1667, 0.1667, 0.1736], ["Si", 0.3333, 0.5, 0.1736], ["Si", 0.5, 0.8333, 0.1736], ["Si", 0.5, 0.3333, 0.1736], ["Si", 0.6667, 0.6667, 0.1736], ["Si", 0.8333, 0.0, 0.1736], ["Si", 0.6667, 0.1667, 0.1736], ["Si", 0.8333, 0.5, 0.1736], ["Si", 0.0, 0.8333, 0.1736], ["Si", 0.0, 0.3333, 0.1736], ["C", 1.0, 0.5, 0.188], ["C", 0.1667, 0.8333, 0.188], ["C", 0.0, 0.0, 0.188], ["C", 0.1667, 0.3333, 0.188], ["C", 0.3333, 0.6667, 0.188], ["C", 0.3333, 0.1667, 0.188], ["C", 0.5, 0.5, 0.188], ["C", 0.6667, 0.8333, 0.188], ["C", 0.5, 1.0, 0.188], ["C", 0.6667, 0.3333, 0.188], ["C", 0.8333, 0.6667, 0.188], ["C", 0.8333, 0.1667, 0.188], ["Si", 1.0, 0.5, 0.2315], ["Si", 0.1667, 0.8333, 0.2315], ["Si", 0.0, 0.0, 0.2315], ["Si", 0.1667, 0.3333, 0.2315], ["Si", 0.3333, 0.6667, 0.2315], ["Si", 0.3333, 0.1667, 0.2315], ["Si", 0.5, 0.5, 0.2315], ["Si", 0.6667, 0.8333, 0.2315], ["Si", 0.5, 1.0, 0.2315], ["Si", 0.6667, 0.3333, 0.2315], ["Si", 0.8333, 0.6667, 0.2315], ["Si", 0.8333, 0.1667, 0.2315], ["C", 0.1667, 0.6667, 0.246], ["C", 0.3333, 0.0, 0.246], ["C", 0.1667, 0.1667, 0.246], ["C", 0.3333, 0.5, 0.246], ["C", 0.5, 0.8333, 0.246], ["C", 0.5, 0.3333, 0.246], ["C", 0.6667, 0.6667, 0.246], ["C", 0.8333, 0.0, 0.246], ["C", 0.6667, 0.1667, 0.246], ["C", 0.8333, 0.5, 0.246], ["C", 0.0, 0.8333, 0.246], ["C", 0.0, 0.3333, 0.246], ["H", 0.1667, 0.6667, 0.2706], ["H", 0.3333, 0.0, 0.2706], ["H", 0.1667, 0.1667, 0.2706], ["H", 0.3333, 0.5, 0.2706], ["H", 0.5, 0.8333, 0.2706], ["H", 0.5, 0.3333, 0.2706], ["H", 0.6667, 0.6667, 0.2706], ["H", 0.8333, 0.0, 0.2706], ["H", 0.6667, 0.1667, 0.2706], ["H", 0.8333, 0.5, 0.2706], ["H", 0.0, 0.8333, 0.2706], ["H", 0.0, 0.3333, 0.2706], ["O", 0.3223, 0.1626, 0.961], ["O", 0.347, 0.3188, 0.7199], ["O", 0.4529, 0.7518, 0.7974], ["Mg", 0.1785, 0.667, 0.6957], ["Hf", 0.1597, 0.3665, 0.8696], ["Mg", 0.1598, 0.1752, 0.9334], ["O", 0.6059, 0.5688, 0.7868], ["O", 0.1565, 0.8588, 0.7913], ["Hf", 0.255, 0.0165, 0.7534], ["O", 0.9852, 0.494, 0.6694], ["O", 0.204, 0.0434, 0.8358], ["O", 0.4954, 0.2121, 0.8556], ["Hf", 0.7461, 0.7505, 0.7535], ["Hf", 0.6437, 0.695, 0.8827], ["O", 0.9664, 0.0723, 0.8387], ["O", 0.351, 0.6709, 0.9602], ["O", 0.8889, 0.5037, 0.7915], ["Mg", 0.3004, 0.6903, 0.889], ["O", 0.0002, 0.2941, 0.7837], ["O", 0.2877, 0.3317, 0.9003], ["O", 0.657, 0.8579, 0.8532], ["O", 0.5192, 0.1723, 0.91], ["O", 0.5377, 0.8468, 0.7229], ["O", 0.1974, 0.0246, 0.9021], ["Hf", 0.4816, 0.6672, 0.6976], ["O", 0.8893, 0.6923, 0.7279], ["O", 0.8292, 0.8714, 0.8987], ["Hf", 0.9858, 0.3618, 0.9332], ["Hf", 0.8274, 0.5108, 0.7003], ["Hf", 0.6155, 0.1863, 0.7521], ["O", 0.6748, 0.3595, 0.6684], ["O", 0.0118, 0.0179, 0.6669], ["O", 0.5828, 0.6046, 0.7278], ["Mg", 0.0961, 0.874, 0.8698], ["O", 0.1639, 0.3428, 0.9591], ["O", 0.8413, 0.1928, 0.9612], ["Hf", 0.4245, 0.1223, 0.814], ["Mg", 0.6631, 0.0034, 0.693], ["Hf", 0.172, 0.1943, 0.6973], ["O", 0.6247, 0.2761, 0.7966], ["O", 0.669, 0.3369, 0.963], ["O", 0.0115, 0.0187, 0.9609], ["Mg", 0.6388, 0.9377, 0.813], ["Mg", 0.9527, 0.8584, 0.6962], ["Hf", 0.3248, 0.0042, 0.9346], ["O", 0.142, 0.5024, 0.9008], ["O", 0.8443, 0.9296, 0.7269], ["O", 0.4204, 0.9413, 0.8359], ["O", 0.8314, 0.6788, 0.9621], ["O", 0.4729, 0.675, 0.9053], ["O", 0.7917, 0.4431, 0.847], ["O", 0.327, 0.6651, 0.6666], ["O", 0.592, 0.57, 0.8437], ["Mg", 0.4735, 0.4199, 0.7549], ["Mg", 0.4996, 0.3262, 0.6933], ["O", 0.4367, 0.0051, 0.7749], ["O", 0.6447, 0.8251, 0.668], ["Mg", 0.9717, 0.5079, 0.8727], ["O", 0.0013, 0.2092, 0.899], ["O", 0.4944, 0.5031, 0.6684], ["O", 0.0713, 0.0678, 0.7739], ["O", 0.9967, 0.5111, 0.7278], ["Mg", 0.8473, 0.8531, 0.9432], ["Mg", 0.6614, 0.3671, 0.8843], ["O", 0.3093, 0.6066, 0.8466], ["Hf", 0.8814, 0.0981, 0.7576], ["Mg", 0.9624, 0.3108, 0.6914], ["Mg", 0.6735, 0.5036, 0.9444], ["Hf", 0.1494, 0.4505, 0.7539], ["O", 0.3293, 0.1719, 0.6672], ["O", 0.6752, 0.0329, 0.906], ["O", 0.1463, 0.0066, 0.7152], ["O", 0.2132, 0.8107, 0.7342], ["Mg", 0.3123, 0.1955, 0.8727], ["Mg", 0.3881, 0.7992, 0.7539], ["Mg", 0.5177, 0.8401, 0.9376], ["O", 0.8419, 0.6683, 0.6691], ["O", 0.7636, 0.1627, 0.7269], ["O", 0.8214, 0.157, 0.6666], ["Hf", 0.5361, 0.0476, 0.877], ["O", 0.1456, 0.3278, 0.6668], ["O", 0.5013, 0.0047, 0.9614], ["O", 0.3104, 0.4428, 0.7774], ["O", 0.9062, 0.7624, 0.8428], ["O", 0.1835, 0.849, 0.9614], ["O", 0.2886, 0.3532, 0.8358], ["O", 0.8368, 0.3688, 0.9066], ["O", 0.6753, 0.8438, 0.9616], ["Hf", 0.0234, 0.6736, 0.763], ["O", 0.7852, 0.9092, 0.7866], ["O", 0.4373, 0.1132, 0.7238], ["O", 0.3782, 0.8848, 0.9034], ["O", 0.1651, 0.8216, 0.6686], ["O", 0.7299, 0.1184, 0.7844], ["Hf", 0.8298, 0.0398, 0.8749], ["O", 0.5021, 0.4982, 0.962], ["Mg", 0.1965, 0.2461, 0.7983], ["Hf", 0.4345, 0.5607, 0.8156], ["Hf", 0.7676, 0.579, 0.8185], ["O", 0.6739, 0.5407, 0.9014], ["O", 0.1773, 0.6228, 0.7813], ["Hf", 0.8352, 0.3046, 0.8147], ["Mg", 0.6688, 0.18, 0.9392], ["O", 0.6622, 0.3826, 0.7293], ["O", 0.0541, 0.2583, 0.7256], ["O", 0.0065, 0.3801, 0.8442], ["O", 0.0086, 0.5083, 0.9628], ["O", 0.4982, 0.0036, 0.6679], ["O", 0.7208, 0.1322, 0.847], ["Hf", 0.2625, 0.744, 0.8215], ["Hf", 0.9958, 0.9352, 0.8118], ["O", 0.2899, 0.5922, 0.7234], ["Mg", 0.3566, 0.5059, 0.9361], ["Mg", 0.3267, 0.9944, 0.6883], ["O", 0.3551, 0.2067, 0.7805], ["O", 0.8878, 0.7394, 0.7841], ["O", 0.137, 0.7139, 0.8592]]}, "structure_after_r2scan": {"lattice_angstrom": [[9.228, 5.328, 0.0], [-9.228, 5.328, 0.0], [0.0, 0.0, 43.507]], "sites_fractional": [["Si", 0.9955, 0.4964, 0.63], ["Si", 0.1633, 0.8278, 0.6309], ["Si", 0.9986, 0.0001, 0.6299], ["Si", 0.1625, 0.3317, 0.6294], ["Si", 0.3309, 0.665, 0.6293], ["Si", 0.3307, 0.1651, 0.6287], ["Si", 0.4971, 0.4981, 0.6306], ["Si", 0.6617, 0.8289, 0.6304], ["Si", 0.4987, 0.9986, 0.6304], ["Si", 0.6663, 0.3341, 0.63], ["Si", 0.8321, 0.6646, 0.6309], ["Si", 0.8283, 0.1617, 0.6299], ["C", 0.1628, 0.6626, 0.6158], ["C", 0.33, 0.9969, 0.6161], ["C", 0.165, 0.1664, 0.6151], ["C", 0.331, 0.4981, 0.6156], ["C", 0.4977, 0.832, 0.6153], ["C", 0.4986, 0.3322, 0.6159], ["C", 0.6653, 0.6641, 0.6164], ["C", 0.8298, 0.996, 0.6159], ["C", 0.6643, 0.1664, 0.6157], ["C", 0.8322, 0.4996, 0.6156], ["C", 0.9983, 0.8317, 0.6165], ["C", 0.9959, 0.3309, 0.6157], ["Si", 0.1657, 0.6658, 0.5722], ["Si", 0.3326, 0.9991, 0.5723], ["Si", 0.1664, 0.1666, 0.5718], ["Si", 0.333, 0.4995, 0.5721], ["Si", 0.4998, 0.8332, 0.5721], ["Si", 0.4999, 0.3332, 0.5722], ["Si", 0.6667, 0.6663, 0.5725], ["Si", 0.8324, 0.9989, 0.5723], ["Si", 0.6661, 0.1666, 0.5722], ["Si", 0.8333, 0.5, 0.5721], ["Si", 0.9996, 0.8328, 0.5725], ["Si", 0.9992, 0.333, 0.5721], ["C", 0.1667, 0.5, 0.5577], ["C", 0.3333, 0.8333, 0.5577], ["C", 0.1667, 1.0, 0.5577], ["C", 0.3333, 0.3333, 0.5577], ["C", 0.5, 0.6667, 0.5577], ["C", 0.5, 0.1667, 0.5577], ["C", 0.6667, 0.5, 0.5577], ["C", 0.8333, 0.8333, 0.5577], ["C", 0.6667, 1.0, 0.5577], ["C", 0.8333, 0.3333, 0.5577], ["C", 0.0, 0.6667, 0.5577], ["C", 0.0, 0.1667, 0.5577], ["Si", 0.1667, 0.5, 0.5141], ["Si", 0.3333, 0.8333, 0.5141], ["Si", 0.1667, 1.0, 0.5141], ["Si", 0.3333, 0.3333, 0.5141], ["Si", 0.5, 0.6667, 0.5141], ["Si", 0.5, 0.1667, 0.5141], ["Si", 0.6667, 0.5, 0.5141], ["Si", 0.8333, 0.8333, 0.5141], ["Si", 0.6667, 1.0, 0.5141], ["Si", 0.8333, 0.3333, 0.5141], ["Si", 0.0, 0.6667, 0.5141], ["Si", 0.0, 0.1667, 0.5141], ["C", 0.1667, 0.6667, 0.4996], ["C", 0.3333, 0.0, 0.4996], ["C", 0.1667, 0.1667, 0.4996], ["C", 0.3333, 0.5, 0.4996], ["C", 0.5, 0.8333, 0.4996], ["C", 0.5, 0.3333, 0.4996], ["C", 0.6667, 0.6667, 0.4996], ["C", 0.8333, 0.0, 0.4996], ["C", 0.6667, 0.1667, 0.4996], ["C", 0.8333, 0.5, 0.4996], ["C", 0.0, 0.8333, 0.4996], ["C", 0.0, 0.3333, 0.4996], ["Si", 0.1667, 0.6667, 0.4562], ["Si", 0.3333, 0.0, 0.4562], ["Si", 0.1667, 0.1667, 0.4562], ["Si", 0.3333, 0.5, 0.4562], ["Si", 0.5, 0.8333, 0.4562], ["Si", 0.5, 0.3333, 0.4562], ["Si", 0.6667, 0.6667, 0.4562], ["Si", 0.8333, 0.0, 0.4562], ["Si", 0.6667, 0.1667, 0.4562], ["Si", 0.8333, 0.5, 0.4562], ["Si", 0.0, 0.8333, 0.4562], ["Si", 0.0, 0.3333, 0.4562], ["C", 1.0, 0.5, 0.4419], ["C", 0.1667, 0.8333, 0.4419], ["C", 0.0, 0.0, 0.4419], ["C", 0.1667, 0.3333, 0.4419], ["C", 0.3333, 0.6667, 0.4419], ["C", 0.3333, 0.1667, 0.4419], ["C", 0.5, 0.5, 0.4419], ["C", 0.6667, 0.8333, 0.4419], ["C", 0.5, 1.0, 0.4419], ["C", 0.6667, 0.3333, 0.4419], ["C", 0.8333, 0.6667, 0.4419], ["C", 0.8333, 0.1667, 0.4419], ["Si", 1.0, 0.5, 0.3984], ["Si", 0.1667, 0.8333, 0.3984], ["Si", 0.0, 0.0, 0.3984], ["Si", 0.1667, 0.3333, 0.3984], ["Si", 0.3333, 0.6667, 0.3984], ["Si", 0.3333, 0.1667, 0.3984], ["Si", 0.5, 0.5, 0.3984], ["Si", 0.6667, 0.8333, 0.3984], ["Si", 0.5, 1.0, 0.3984], ["Si", 0.6667, 0.3333, 0.3984], ["Si", 0.8333, 0.6667, 0.3984], ["Si", 0.8333, 0.1667, 0.3984], ["C", 0.1667, 0.6667, 0.3839], ["C", 0.3333, 0.0, 0.3839], ["C", 0.1667, 0.1667, 0.3839], ["C", 0.3333, 0.5, 0.3839], ["C", 0.5, 0.8333, 0.3839], ["C", 0.5, 0.3333, 0.3839], ["C", 0.6667, 0.6667, 0.3839], ["C", 0.8333, 0.0, 0.3839], ["C", 0.6667, 0.1667, 0.3839], ["C", 0.8333, 0.5, 0.3839], ["C", 0.0, 0.8333, 0.3839], ["C", 0.0, 0.3333, 0.3839], ["H", 0.1667, 0.6667, 0.3593], ["H", 0.3333, 0.0, 0.3593], ["H", 0.1667, 0.1667, 0.3593], ["H", 0.3333, 0.5, 0.3593], ["H", 0.5, 0.8333, 0.3593], ["H", 0.5, 0.3333, 0.3593], ["H", 0.6667, 0.6667, 0.3593], ["H", 0.8333, 0.0, 0.3593], ["H", 0.6667, 0.1667, 0.3593], ["H", 0.8333, 0.5, 0.3593], ["H", 0.0, 0.8333, 0.3593], ["H", 0.0, 0.3333, 0.3593], ["Si", 0.0027, 0.5036, 0.0003], ["Si", 0.169, 0.8343, 0.9995], ["Si", 0.0049, 0.0052, 0.9991], ["Si", 0.168, 0.336, 0.999], ["Si", 0.3365, 0.6677, 0.9982], ["Si", 0.3346, 0.1683, 0.9995], ["Si", 0.5013, 0.5006, 0.9999], ["Si", 0.6686, 0.8348, 0.9998], ["Si", 0.5014, 0.0003, 0.0006], ["Si", 0.6683, 0.3336, 0.0005], ["Si", 0.8354, 0.6697, 1.0], ["Si", 0.8364, 0.1697, 1.0], ["C", 0.1702, 0.6689, 0.0137], ["C", 0.3353, 0.002, 0.0141], ["C", 0.1696, 0.1707, 0.0137], ["C", 0.3339, 0.5007, 0.0136], ["C", 0.5013, 0.8342, 0.014], ["C", 0.5009, 0.3335, 0.0143], ["C", 0.6676, 0.668, 0.0146], ["C", 0.8364, 0.0026, 0.0138], ["C", 0.6685, 0.1667, 0.0143], ["C", 0.8353, 0.5023, 0.0143], ["C", 0.0031, 0.8366, 0.0137], ["C", 0.0024, 0.3355, 0.0142], ["Si", 0.1675, 0.6671, 0.0574], ["Si", 0.3336, 0.0004, 0.0577], ["Si", 0.1672, 0.1676, 0.0575], ["Si", 0.3331, 0.4999, 0.0574], ["Si", 0.4999, 0.8331, 0.0576], ["Si", 0.4998, 0.3331, 0.0577], ["Si", 0.6666, 0.6667, 0.0577], ["Si", 0.8339, 0.0004, 0.0575], ["Si", 0.6669, 0.1663, 0.0579], ["Si", 0.8336, 0.5006, 0.0577], ["Si", 0.0004, 0.8338, 0.0574], ["Si", 0.0006, 0.3335, 0.0577], ["C", 0.1667, 0.5, 0.0722], ["C", 0.3333, 0.8333, 0.0722], ["C", 0.1667, 1.0, 0.0722], ["C", 0.3333, 0.3333, 0.0722], ["C", 0.5, 0.6667, 0.0722], ["C", 0.5, 0.1667, 0.0722], ["C", 0.6667, 0.5, 0.0722], ["C", 0.8333, 0.8333, 0.0722], ["C", 0.6667, 1.0, 0.0722], ["C", 0.8333, 0.3333, 0.0722], ["C", 0.0, 0.6667, 0.0722], ["C", 0.0, 0.1667, 0.0722], ["Si", 0.1667, 0.5, 0.1157], ["Si", 0.3333, 0.8333, 0.1157], ["Si", 0.1667, 1.0, 0.1157], ["Si", 0.3333, 0.3333, 0.1157], ["Si", 0.5, 0.6667, 0.1157], ["Si", 0.5, 0.1667, 0.1157], ["Si", 0.6667, 0.5, 0.1157], ["Si", 0.8333, 0.8333, 0.1157], ["Si", 0.6667, 1.0, 0.1157], ["Si", 0.8333, 0.3333, 0.1157], ["Si", 0.0, 0.6667, 0.1157], ["Si", 0.0, 0.1667, 0.1157], ["C", 0.1667, 0.6667, 0.1302], ["C", 0.3333, 0.0, 0.1302], ["C", 0.1667, 0.1667, 0.1302], ["C", 0.3333, 0.5, 0.1302], ["C", 0.5, 0.8333, 0.1302], ["C", 0.5, 0.3333, 0.1302], ["C", 0.6667, 0.6667, 0.1302], ["C", 0.8333, 0.0, 0.1302], ["C", 0.6667, 0.1667, 0.1302], ["C", 0.8333, 0.5, 0.1302], ["C", 0.0, 0.8333, 0.1302], ["C", 0.0, 0.3333, 0.1302], ["Si", 0.1667, 0.6667, 0.1736], ["Si", 0.3333, 0.0, 0.1736], ["Si", 0.1667, 0.1667, 0.1736], ["Si", 0.3333, 0.5, 0.1736], ["Si", 0.5, 0.8333, 0.1736], ["Si", 0.5, 0.3333, 0.1736], ["Si", 0.6667, 0.6667, 0.1736], ["Si", 0.8333, 0.0, 0.1736], ["Si", 0.6667, 0.1667, 0.1736], ["Si", 0.8333, 0.5, 0.1736], ["Si", 0.0, 0.8333, 0.1736], ["Si", 0.0, 0.3333, 0.1736], ["C", 1.0, 0.5, 0.188], ["C", 0.1667, 0.8333, 0.188], ["C", 0.0, 0.0, 0.188], ["C", 0.1667, 0.3333, 0.188], ["C", 0.3333, 0.6667, 0.188], ["C", 0.3333, 0.1667, 0.188], ["C", 0.5, 0.5, 0.188], ["C", 0.6667, 0.8333, 0.188], ["C", 0.5, 1.0, 0.188], ["C", 0.6667, 0.3333, 0.188], ["C", 0.8333, 0.6667, 0.188], ["C", 0.8333, 0.1667, 0.188], ["Si", 1.0, 0.5, 0.2315], ["Si", 0.1667, 0.8333, 0.2315], ["Si", 0.0, 0.0, 0.2315], ["Si", 0.1667, 0.3333, 0.2315], ["Si", 0.3333, 0.6667, 0.2315], ["Si", 0.3333, 0.1667, 0.2315], ["Si", 0.5, 0.5, 0.2315], ["Si", 0.6667, 0.8333, 0.2315], ["Si", 0.5, 1.0, 0.2315], ["Si", 0.6667, 0.3333, 0.2315], ["Si", 0.8333, 0.6667, 0.2315], ["Si", 0.8333, 0.1667, 0.2315], ["C", 0.1667, 0.6667, 0.246], ["C", 0.3333, 0.0, 0.246], ["C", 0.1667, 0.1667, 0.246], ["C", 0.3333, 0.5, 0.246], ["C", 0.5, 0.8333, 0.246], ["C", 0.5, 0.3333, 0.246], ["C", 0.6667, 0.6667, 0.246], ["C", 0.8333, 0.0, 0.246], ["C", 0.6667, 0.1667, 0.246], ["C", 0.8333, 0.5, 0.246], ["C", 0.0, 0.8333, 0.246], ["C", 0.0, 0.3333, 0.246], ["H", 0.1667, 0.6667, 0.2706], ["H", 0.3333, 0.0, 0.2706], ["H", 0.1667, 0.1667, 0.2706], ["H", 0.3333, 0.5, 0.2706], ["H", 0.5, 0.8333, 0.2706], ["H", 0.5, 0.3333, 0.2706], ["H", 0.6667, 0.6667, 0.2706], ["H", 0.8333, 0.0, 0.2706], ["H", 0.6667, 0.1667, 0.2706], ["H", 0.8333, 0.5, 0.2706], ["H", 0.0, 0.8333, 0.2706], ["H", 0.0, 0.3333, 0.2706], ["O", 0.3224, 0.1564, 0.9611], ["O", 0.3445, 0.3057, 0.7201], ["O", 0.4482, 0.7309, 0.7978], ["Mg", 0.1785, 0.6598, 0.6955], ["Hf", 0.163, 0.3554, 0.8701], ["Mg", 0.1592, 0.1659, 0.9336], ["O", 0.6038, 0.5481, 0.7869], ["O", 0.1544, 0.8361, 0.7923], ["Hf", 0.2506, 0.9976, 0.7536], ["O", 0.987, 0.4901, 0.6693], ["O", 0.201, 0.021, 0.8363], ["O", 0.4924, 0.1953, 0.8554], ["Hf", 0.7451, 0.7322, 0.7537], ["Hf", 0.6413, 0.6821, 0.8829], ["O", 0.9641, 0.0528, 0.8393], ["O", 0.3514, 0.6671, 0.9608], ["O", 0.8875, 0.4848, 0.7924], ["Mg", 0.3002, 0.6788, 0.8884], ["O", 0.0025, 0.2736, 0.7843], ["O", 0.2875, 0.3185, 0.9005], ["O", 0.6539, 0.8452, 0.8539], ["O", 0.5207, 0.1622, 0.9101], ["O", 0.5354, 0.8377, 0.7227], ["O", 0.1967, 0.0129, 0.9024], ["Hf", 0.4819, 0.6603, 0.6975], ["O", 0.8878, 0.6752, 0.7284], ["O", 0.8251, 0.858, 0.8994], ["Hf", 0.9874, 0.3527, 0.934], ["Hf", 0.8261, 0.4984, 0.6999], ["Hf", 0.6125, 0.1695, 0.7524], ["O", 0.673, 0.3542, 0.6681], ["O", 0.0104, 0.01, 0.6674], ["O", 0.579, 0.5918, 0.728], ["Mg", 0.0999, 0.8585, 0.8702], ["O", 0.1644, 0.3369, 0.9596], ["O", 0.841, 0.1865, 0.9617], ["Hf", 0.4224, 0.1029, 0.8142], ["Mg", 0.6615, 0.9965, 0.6925], ["Hf", 0.1706, 0.1826, 0.697], ["O", 0.6221, 0.258, 0.7967], ["O", 0.6679, 0.3308, 0.9632], ["O", 0.0097, 0.0135, 0.9614], ["Mg", 0.6338, 0.9171, 0.8131], ["Mg", 0.9526, 0.8476, 0.6964], ["Hf", 0.3252, 0.9971, 0.9351], ["O", 0.1443, 0.4906, 0.9015], ["O", 0.8436, 0.9111, 0.7274], ["O", 0.4199, 0.9223, 0.8366], ["O", 0.8295, 0.6734, 0.9624], ["O", 0.4722, 0.6638, 0.9057], ["O", 0.7893, 0.4263, 0.8476], ["O", 0.328, 0.6609, 0.667], ["O", 0.5908, 0.5567, 0.8438], ["Mg", 0.4723, 0.403, 0.7547], ["Mg", 0.4994, 0.3271, 0.6922], ["O", 0.4348, 0.9854, 0.7754], ["O", 0.6452, 0.8196, 0.6682], ["Mg", 0.9701, 0.4904, 0.8728], ["O", 0.002, 0.1961, 0.8997], ["O", 0.4936, 0.4972, 0.6684], ["O", 0.067, 0.0458, 0.7745], ["O", 0.9925, 0.4901, 0.7278], ["Mg", 0.8455, 0.848, 0.9437], ["Mg", 0.6594, 0.3534, 0.8847], ["O", 0.3075, 0.5858, 0.8468], ["Hf", 0.8771, 0.0782, 0.758], ["Mg", 0.9691, 0.307, 0.6913], ["Mg", 0.6718, 0.4971, 0.9447], ["Hf", 0.1489, 0.4322, 0.7537], ["O", 0.3304, 0.1672, 0.6672], ["O", 0.6736, 0.0196, 0.9069], ["O", 0.146, 0.9952, 0.7154], ["O", 0.2069, 0.7911, 0.7349], ["Mg", 0.3095, 0.1814, 0.8721], ["Mg", 0.3841, 0.781, 0.7537], ["Mg", 0.5176, 0.8341, 0.9376], ["O", 0.8416, 0.6612, 0.6694], ["O", 0.7593, 0.1428, 0.7281], ["O", 0.822, 0.1555, 0.6671], ["Hf", 0.5357, 0.0338, 0.8775], ["O", 0.1473, 0.3218, 0.6673], ["O", 0.5017, 0.0006, 0.9618], ["O", 0.3083, 0.4235, 0.7774], ["O", 0.9044, 0.7436, 0.8437], ["O", 0.1831, 0.8442, 0.9618], ["O", 0.2871, 0.3321, 0.8362], ["O", 0.8359, 0.355, 0.9073], ["O", 0.6742, 0.8398, 0.9622], ["Hf", 0.0193, 0.6523, 0.7634], ["O", 0.7783, 0.8882, 0.7866], ["O", 0.4324, 0.0957, 0.7251], ["O", 0.3773, 0.8731, 0.9042], ["O", 0.1664, 0.8179, 0.6688], ["O", 0.7294, 0.1013, 0.7855], ["Hf", 0.8296, 0.0271, 0.8755], ["O", 0.5017, 0.494, 0.9625], ["Mg", 0.1891, 0.2277, 0.7982], ["Hf", 0.432, 0.5404, 0.8153], ["Hf", 0.7655, 0.5612, 0.8189], ["O", 0.6705, 0.5276, 0.9015], ["O", 0.1727, 0.6004, 0.7815], ["Hf", 0.8349, 0.2865, 0.8152], ["Mg", 0.6709, 0.1749, 0.9393], ["O", 0.6602, 0.3673, 0.7292], ["O", 0.051, 0.2417, 0.7257], ["O", 0.0034, 0.36, 0.8451], ["O", 0.0074, 0.5004, 0.9628], ["O", 0.4992, 0.0003, 0.6678], ["O", 0.7213, 0.1197, 0.8482], ["Hf", 0.2616, 0.7259, 0.8212], ["Hf", 0.9958, 0.9164, 0.8128], ["O", 0.2898, 0.5798, 0.7239], ["Mg", 0.3552, 0.5014, 0.9372], ["Mg", 0.3288, 0.9911, 0.6878], ["O", 0.3487, 0.1852, 0.7814], ["O", 0.8863, 0.721, 0.7847], ["O", 0.1396, 0.6968, 0.8596]]}, "definitions": "The barrier for holes is the channel's valence edge less the insulator's, and that for electrons is the insulator's conduction edge less the channel's. By our own rule, the glass's valence edge passes over one filled level for every 20 anions, which in oxides usually puts it 0.2 to 0.7 eV under the highest, and with nitrogen can put it further. Its conduction edge passes over up to as many empty levels that are spread over fewer than ten atoms.", "run_times": ["r²SCAN and HSE06 on the channel's crystal (8 atoms): 8 s on 16 vCPUs (Intel Xeon).", "melt, quench and vibrations of the glass with PET-MAD, 6 runs (110 atoms): 1,648 to 2,528 s each on 4 vCPUs (AMD EPYC).", "r²SCAN relaxation of the glass in the DFT code, 6 runs (110 atoms): 123 to 495 s each on 16 vCPUs (AMD EPYC, Intel Xeon).", "levels of the glass in the DFT code, once with HSE06 and twice with dielectric-dependent PBE0, 6 runs (110 atoms): 381 to 506 s each on 16 vCPUs (AMD EPYC).", "melt and quench of the insulator on the channel with PET-MAD, 10 runs (285 atoms): 693 to 1,690 s each on 16 vCPUs (AMD EPYC, Intel Xeon).", "r²SCAN relaxation of the stack in the DFT code, 10 runs (381 atoms): 191 to 573 s each on 16 vCPUs (AMD EPYC, Intel Xeon)."]}